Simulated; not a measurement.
{"formula": "CoZn3", "space_group": "P6_3/mmc", "property": "optical response and colour of a metal", "method": {"name": "r²SCAN", "program": "dft", "known_error": "In our tests on 21 metals, its reflectance near 633 nm missed the measured one by 4 percentage points in the median, but by 19 to 28 in copper, TiN and AuAl₂, and in an earlier test by 38 in VN."}, "notes": ["The spectrum is that of independent particles, without local fields or spin–orbit coupling. The free electrons' damping isn't calculated, but taken as 0.1 eV. The transitions between bands are smeared by 0.1 eV, and their lifetimes, which would smooth peaks and dips, are left out.", "A reflectance is a flat surface's at normal incidence, and the colour is that of its mirror reflection in daylight. They and ε are means over polarisations. The film is free-standing and has that mean ε, and the sunlight is AM1.5G. The sphere is far smaller than the wavelength, and a value for a range is a mean over photon energy. The dip is the lowest clear local minimum from 390 to 750 nm, and its place is only rough.", "These are the figures of the magnetic order that is given, and can change much with that order. The plasma energy and colour can be far off if the moments are false. Its magnetic order, with its orbitals, has less symmetry than the structure, and so adds to any difference between polarisations. Domains, or warmth, would average that part out.", "The lowest plasmon is taken as the first energy at which ε₁ rises through zero with an ε₂ under 2, or under 5 if that zero is sharp. The strongest peak of energy loss can lie far higher. Over 8 eV ε₁ often grazes zero, so the plasmon can be many eV wide, and another zero could have counted. Its energy hasn't been tested against measurement.", "The remaining notes are on the crystal's structure and ground state.", "r²SCAN puts the magnetic metals Cr, Fe and Co too low in energy beside many of their compounds, so one that has been made can seem unstable, most of all where that element is among its competing phases.", "r²SCAN can give a metal moments that are too large, or that the real one lacks, and can choose the wrong order."], "caution": "The crystal's structure or ground state is in some doubt; see the notes after the results.", "structure": {"cell": {"a": 5.274, "c": 4.252}, "sites": [["Co", "2c", "1/3", "2/3", 0.25], ["Zn", "6h", 0.8299, 0.6598, 0.25]], "relaxed_in": "r²SCAN", "starting_structure": "a calculated one from the Alexandria database"}, "values": {"unscreened_plasma_energy_of_free_electrons_eV": 3.66, "least_unscreened_plasma_energy_over_polarisations_eV": 2.66, "polarisation_of_plasmon_and_onset": "across c", "lowest_plasmon_eV": 14.48, "interband_onset_eV": null, "reflectance_percent": {"450 nm": 46, "550 nm": 56, "633 nm": 62, "650 nm": 63}, "permittivity_at_633_nm": {"ε1": -7.6, "ε2": 22}, "dip_in_reflectance": {"wavelength_nm": 450, "reflectance_percent": 46}, "interband_ε2": {"0.5 eV": 87, "0.75 eV": 46, "1 eV": 63, "1.25 eV": 38, "1.5 eV": 31, "2 eV": 21, "3 eV": 18, "5 eV": 9.0}, "plasmonic_quality_−ε1/ε2_at_633_nm": 0.34, "colour_CIELAB": {"L*": 80, "a*": 2, "b*": 9, "C*": 9}, "sunlight_absorbed_by_an_opaque_piece_percent": 38, "daylight_through_a_10_nm_film_percent": 24, "width_of_hyperbolic_range_eV": 0.0, "absorption_of_a_small_sphere_in_water_um2_per_um3": {"400 to 700 nm": 14, "700 to 1350 nm": 4.1}, "mean_interband_ε2_from_800_to_2500_nm": 49}, "ground_state": {"method": "r²SCAN", "program": "dft", "energy_above_hull_meV_per_atom": 58, "magnetic_order": "antiferromagnetic"}, "notes_on_the_results": {"notes": ["The free electrons' plasma energy is 3.66 eV (4.1 across c and 2.7 along c). The plasmon is given for light polarised across c, where the crystal conducts best. That polarisation's ε₁ first rises through zero at 2.45 eV, but with an ε₂ of 15 that is too damped to count as a plasmon. The lowest zero that is sharp, or has little loss, is the plasmon at 14.48 eV.", "Up to 8 eV, the mean ε₂ of the transitions between bands has a local peak of 19 at 3.1 eV. For light polarised across c, the ε₂ of the transitions between bands is already over 1 at 0.3 eV, the lowest energy that is looked at, so no onset is given. A clear window, in which it stays under 1 just above the plasmon, is looked for only where the plasmon lies under 5 eV.", "At 633 nm, depending on the polarisation, it reflects 59% across c and 68% along c, a contrast of 9 points.", "Between 0.5 and 5 eV, a small sphere of it in water absorbs with its most prominent peak at 2.64 eV, where its cross-section for each volume is 19 μm² per μm³ and ε is −2.7 + 12i for the polarisation that absorbs most. By 5 eV that cross-section has risen further, to 55. The sphere's plasmon needs ε₁ near −3.5 and a small ε₂.", "From 0.3 eV, the lowest energy that is looked at, to 1.07 eV, ε₁ is negative for one polarisation and positive for another, and that is the widest of several such stretches. But to count as hyperbolic it has to be larger in size than ε₂ in both, and no such range is 0.05 eV wide. Within that stretch it comes nearest at 0.66 eV, where ε is −38 + 65i across c and 26 + 44i along c.", "The remaining notes are on the crystal's structure and ground state.", "Another structure of this formula, one from the Materials Project in space group I4/mmm, lies 24 meV per atom below the crystal.", "In its magnetic order, a distortion shifts atoms by up to 0.09 Å, which is averaged out in the structure that is given."]}, "run_times": {"this_property": ["r²SCAN single point with independent-particle optics (16 atoms, 450 k-points, 195 bands, k·p interpolation between the k-points, spin-polarised): 2.5 min on 16 vCPUs (AMD EPYC)."]}}